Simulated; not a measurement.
{"formula": "ScMgAgSn", "space_group": "Pmmm", "property": "Bader charges", "method": {"name": "r²SCAN, with Bader's analysis of the density", "program": "our DFT code", "known_error": "In our tests on over 100 crystals, our DFT code's and VASP's mean charges of an element differed by 0.01 e in the median, and by about 0.3 e at most, in perchlorates, where our DFT code's match a calculation with all the electrons."}, "notes": ["A Bader charge is not an oxidation state: in a salt it's usually smaller, and in an alloy it also counts how the atoms share the space.", "Our own script averages the atoms' charges, and gives any maximum of the density on a bond between two like atoms of a non-metal or metalloid to those atoms.", "Electrons between the atoms, as in an electride, count as an atom's unless the density has a maximum there.", "The values leave out spin–orbit coupling."], "values": {"mean_charges_e": {"Sc": 1.43, "Mg": 1.48, "Ag": -1.35, "Sn": -1.55}, "mean_basin_volumes_Å3": {"Sc": 12.6, "Mg": 7.1, "Ag": 29.0, "Sn": 33.8}}, "structure": {"cell": {"a": 4.079, "b": 4.348, "c": 4.652}, "sites": [["Sc", "1a", 0, 0, 0], ["Mg", "1g", 0, 0.5, 0.5], ["Ag", "1d", 0.5, 0, 0.5], ["Sn", "1f", 0.5, 0.5, 0]], "relaxed_in": "r²SCAN", "starting_structure": "a calculated one from the Alexandria database"}, "ground_state": {"method": "r²SCAN", "program": "our DFT code", "energy_above_hull_meV_per_atom": 57, "magnetic_order": "none"}, "run_times": {"this_property": ["Our DFT code, r²SCAN single point with Bader charges (4 atoms, 2,548 k-points): 26 s on 4 vCPUs (AMD EPYC)."]}}